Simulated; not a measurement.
{"formula": "Au2InSb", "space_group": "Amm2", "property": "Mössbauer parameters", "of": {"nucleus": "197Au"}, "method": {"name": "r²SCAN", "program": "dft", "known_error": "Those of linear gold(I) were 11 to 38% too small, and those of square-planar gold(III) up to 1.9 mm/s off, most of all where the measured one is near zero."}, "notes": ["Spin–orbit coupling is left out, which can move the gradients at and beside Au, In and Sb. In our tests it moved some heavy elements' by next to nothing, and Bi's in Bi₂Se₃ by over half.", "The line was fitted to shifts from −1.47 to +2.45 mm/s, so one outside that range may be further off."], "values": {"sites": {"Au1": {"isomer_shift_mm_per_s": null, "quadrupole_splitting_mm_per_s": -0.52, "Vzz_1e21_V_per_m2": -4.71, "asymmetry": 0.52, "Vzz_axis": "along a"}, "Au2": {"isomer_shift_mm_per_s": null, "quadrupole_splitting_mm_per_s": 0.85, "Vzz_1e21_V_per_m2": 7.8, "asymmetry": 0.44, "Vzz_axis": "along b"}}}, "structure": {"cell": {"a": 4.042, "b": 4.009, "c": 10.82}, "sites": [["Au", "2a", 0, 0, 0], ["Au", "2b", 0.5, 0, 0.1969], ["In", "2a", 0, 0, 0.738], ["Sb", "2b", 0.5, 0, 0.4539]], "relaxed_in": "r²SCAN", "starting_structure": "a calculated one from the Alexandria database"}, "ground_state": {"method": "r²SCAN", "program": "dft", "energy_above_hull_meV_per_atom": 57, "magnetic_order": "none"}, "notes_on_the_results": {"notes": ["The parameters are for atoms at rest. Velocities are for the γ ray of 77.3 keV. The splitting has the sign of eQVzz, for the ground level's tabulated quadrupole moment Q of +547 mb (Stone, IAEA, INDC(NDS)-0833, 2021). A site's number counts its element's sites in the structure's order.", "At Au1 the isomer shift comes out as +2.80 mm/s.", "At Au2 the isomer shift comes out as +3.10 mm/s.", "By Löwdin's projections in the DFT code, Au1's d orbitals hold 9.64 electrons, and dxy + dx²−y² − (dxz + dyz)/2 − dz² is +0.01, with z along the axis of Vzz; Au2's d orbitals hold 9.65 electrons, and dxy + dx²−y² − (dxz + dyz)/2 − dz² is −0.01, with z along the axis of Vzz. These counts move charge from anions to cations, so they compare only between sites with like neighbours, and to about 0.03 electron. A positive imbalance makes Vzz more positive, but uneven p orbitals, which aren't counted, often outweigh it.", "The isomer shift is against a source in Pt, from the density at the nucleus by a straight line that is fitted to the measured shifts of 12 sites. It misses those by nearly a fifth of their range, so the shift isn't given as a value.", "The remaining notes are on the crystal's structure and ground state.", "The crystal lies 57 meV per atom above another structure of this formula, one built by analogy with a form of Pt₂InSb, in space group P-6m2."]}, "run_times": {"this_property": ["r²SCAN single point with electric field gradients (4 atoms, 11,760 k-points): 58 s on 16 vCPUs (Intel Xeon).", "r²SCAN single point with electric field gradients on a coarser k-mesh as a check (4 atoms, 4,500 k-points): 2.6 min on 4 vCPUs (Intel Xeon).", "r²SCAN single point (4 atoms, 2,496 k-points): 74 s on 4 vCPUs (Intel Xeon).", "Together these used 31 vCPU-minutes."]}}